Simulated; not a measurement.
{"formula": "BaLaMnTe4", "space_group": "P2_1/m", "property": "magnetic ground state among collinear orders", "method": {"name": "r²SCAN+rVV10", "program": "dft", "known_error": "On insulators without a U in our tests, it told rightly whether a magnet has a net moment or is an antiferromagnet in 124 of 135, missed measured ordered moments by 0.4 μB on average, and gave an order to 9 of 22 that really have none. Its competing phases and elements may have used one too. Put on one zero, their energies agreed within 0.13 meV per atom in nine of ten, but about one magnetic run in fifty ended in another state."}, "notes": ["The moments are spins alone, and a site's is that within a sphere whose radius is about 0.4 of its atom's shortest bond.", "A label such as Te3 counts that element's sites, in the structure's order.", "The ground state leaves out spin–orbit coupling, which may narrow or close its gap.", "Without a U, the gap in r²SCAN+rVV10 of a compound with moments on an open d shell can be several times too narrow."], "caution": "Some of these results are doubtful; see the notes after them.", "values": {"magnetic_order": "antiferromagnetic", "kind_of_order_is_decided_in_this_method": true, "net_moment_μB_per_formula_unit": 0.0, "site_moments_μB": {"Mn": [4.15, -4.15], "Te3": [0.04, -0.04]}, "list_of_orders": [{"order": "the ground state's order (spins opposed in half of the Mn–Mn pairs at 5.45 Å, half at 6.94 Å and half at 7.04 Å)", "energy_meV_per_magnetic_atom": -60}, {"order": "spins opposed in all of the Mn–Mn pairs at 5.45 Å, none at 6.94 Å and all at 7.04 Å", "energy_meV_per_magnetic_atom": -29}, {"order": "spins opposed in all of the Mn–Mn pairs at 5.45 Å, none at 6.94 Å and none at 7.04 Å", "energy_meV_per_magnetic_atom": -29}, {"order": "spins opposed in all of the Mn–Mn pairs at 5.45 Å, all at 6.94 Å and all at 7.04 Å", "energy_meV_per_magnetic_atom": -25}, {"order": "parallel spins", "energy_meV_per_magnetic_atom": 0}]}, "structure": {"cell": {"a": 7.85, "b": 6.594, "c": 9.622, "beta": 107.51}, "sites": [["Ba", "2e", 0.2447, 0.25, 0.4378], ["La", "2e", 0.2385, 0.25, 0.9376], ["Mn", "2e", 0.7565, 0.25, 0.8172], ["Te", "2e", 0.9265, 0.25, 0.0993], ["Te", "2e", 0.9298, 0.25, 0.6217], ["Te", "4f", 0.4819, 0.5091, 0.7669]], "relaxed_in": "r²SCAN+rVV10", "starting_structure": "a calculated one from the Alexandria database"}, "ground_state": {"method": "r²SCAN+rVV10", "program": "dft", "energy_above_hull_meV_per_atom": 39}, "notes_on_the_results": {"notes": ["By their coarse meshes of k-points, the list's energies can be several meV off.", "Spins are opposed in half of the Mn–Mn pairs at 5.46 Å and in all at 6.59 Å. The spins form alternating (110) layers, 4.9 Å apart.", "This is the lowest state found from nine collinear starts. The list's distances and energies, per Mn, are from rougher runs with fewer k-points, on the structure relaxed from parallel spins. With the two compared states relaxed and with the full k-points, this state lies 84 meV per Mn below parallel spins. The list leaves out further states, from −24 up. In the list, the states at −29, −25 and 0 are metals.", "In its magnetic order, a distortion shifts atoms by up to 0.02 Å, which is averaged out in the structure that is given.", "Its bands and formation energy have no values with spin–orbit coupling, since the further runs for that didn't find the crystal's gap again, even without the coupling.", "The sizes of their spin moments in μB with the coupling, and in brackets without it, are: Mn 4.13 (4.14)."]}}